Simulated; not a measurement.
{"formula": "SrCrF5", "space_group": "C2/c", "property": "electric field gradients and quadrupole couplings", "method": {"name": "r²SCAN+U (U = 1 eV on Cr)", "program": "dft", "known_error": "In our tests on 74 crystals, none a known magnet or with a U, 83 quadrupole couplings lay typically 10% from the measured ones, but small ones can be far off, and in four salts with nearly degenerate d orbitals Fe's Mössbauer splittings were mostly 1.6 to 3 times too large."}, "notes": ["The gradients are for atoms at rest. Vzz is the tensor's principal value of largest size. A coupling is the size of eQVzz/h, for the isotope's tabulated quadrupole moment Q (Stone, IAEA, INDC(NDS)-0833, 2021). A site's number counts its element's sites in the structure's order.", "The gradients are those of the magnetic state, whose order, uneven filling of the orbitals or slight distortion can give a site a gradient or an asymmetry that the structure's symmetry forbids. Where it makes a site's atoms differ, the largest is given. An NQR line leaves out the hyperfine field of that order, which would split it.", "The remaining notes are on the crystal's structure and ground state.", "In our tests on five chlorides and bromides, the gap in r²SCAN with a U was up to 1.5 eV too narrow. We have tested no fluoride, whose gap may be several eV too narrow.", "r²SCAN+U can choose the wrong magnetic order, or give one to a crystal that really has none."], "caution": "Some of these results are doubtful; see the notes after them.", "structure": {"cell": {"a": 9.302, "b": 6.72, "c": 7.722, "beta": 114.58}, "sites": [["Sr", "4e", 0, 0.453, 0.25], ["Cr", "4a", 0, 0, 0], ["F", "4e", 0, 0.0628, 0.25], ["F", "8f", 0.0115, 0.282, -0.0281], ["F", "8f", 0.2209, 0.0191, 0.6128]], "relaxed_in": "r²SCAN+U (U = 1 eV on Cr)", "starting_structure": "a calculated one from the Open Quantum Materials Database"}, "values": {"sites": {"Sr": {"Vzz_1e21_V_per_m2": -2.97, "asymmetry": 0.83, "isotope": "87Sr", "quadrupole_coupling_size_MHz": 21.9, "highest_NQR_line_MHz": 3.44}, "Cr": {"Vzz_1e21_V_per_m2": 6.28, "asymmetry": 0.91, "Vzz_axis": "towards a neighbouring F", "isotope": "53Cr", "quadrupole_coupling_size_MHz": 22.8, "highest_NQR_line_MHz": 12.8}, "F1": {"Vzz_1e21_V_per_m2": 12.0, "asymmetry": 0.41}, "F2": {"Vzz_1e21_V_per_m2": 8.1, "asymmetry": 0.41}, "F3": {"Vzz_1e21_V_per_m2": 9.15, "asymmetry": 0.07}}}, "ground_state": {"method": "r²SCAN+U", "program": "dft", "energy_above_hull_meV_per_atom": 25, "magnetic_order": "antiferromagnetic"}, "notes_on_the_results": {"notes": ["By Löwdin's projections, Cr's d orbitals hold 4.03 electrons, and dxy + dx²−y² − (dxz + dyz)/2 − dz² is +0.09, with z along the axis of Vzz. These counts move charge from anions to cations, so they compare only between sites with like neighbours, and to about 0.03 electron. A positive imbalance makes Vzz more positive, but uneven p orbitals, which aren't counted, often outweigh it.", "Where the asymmetry is near 1, Vzz's sign and axis say little.", "The remaining notes are on the crystal's structure and ground state.", "The crystal's relaxation moved far from the starting structure.", "The crystal lies 25 meV per atom above another structure of this formula, one built by analogy with a form of BaCrF₅, in space group P2_12_12_1.", "In rougher runs, whose k-points may differ, another magnetic order lies only 2.7 meV per Cr above the one that is given, and has a gap in r²SCAN+U that is about 0.4 eV narrower."]}, "run_times": {"this_property": ["r²SCAN+U single point with electric field gradients (14 atoms, 196 k-points, spin-polarised): 52 s on 16 vCPUs (Intel Xeon).", "r²SCAN+U single point (14 atoms, 196 k-points, spin-polarised): 26 s on 16 vCPUs (AMD EPYC).", "Together these used 21 vCPU-minutes."]}}